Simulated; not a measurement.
{"formula": "MnGeF6", "space_group": "Fm-3m", "property": "magnetic ordering temperature, exchange couplings and magnons", "method": {"name": "r²SCAN+U (U = 1.7 eV on Mn) fit to collinear orders' energies, with a classical Monte Carlo", "program": "The DFT code and UppASD 6.0.2", "known_error": "On oxides and fluorides with a U it was mostly too low, and came within a quarter of the measured ordering temperature for 7 of 9 in our first test but only 1 of 11 in a second, where it gave 0.1 to 2 times the measured one, and it was far too high for a ferromagnetic iodide."}, "notes": ["The couplings are from the energies of collinear orders, with the relaxed crystal held. 10 runs were made, in cells of up to 32 atoms. The k-meshes have 16 to 36 points.", "The Curie–Weiss temperature is much rougher than an ordering temperature, and can have the wrong sign where couplings compete.", "A coupling's neighbours are the number of such pairs that an atom of its first site has, on average.", "With the same couplings, quantum spins S would have mean-field and Curie–Weiss temperatures (S + 1)/S times as large as these classical ones.", "With a U the couplings and magnons may still be too strong. Classical spins order too low, which can hide that in the temperature.", "The remaining notes are on the crystal's structure and ground state.", "In our tests on five chlorides and bromides, the gap in r²SCAN with a U was up to 1.5 eV too narrow. We have tested no fluoride, whose gap may be several eV too narrow.", "r²SCAN+U can choose the wrong magnetic order, or give one to a crystal that really has none."], "caution": "Some of these results are doubtful; see the notes after them.", "values": {"neel_temperature_K": null, "mean_field_temperature_K": 11, "curie_weiss_temperature_K": -33, "model_keeps_the_order": true, "magnon_bandwidth_meV": 2.2, "fastest_magnon_speed_km_per_s": 1.3, "mean_spins_with_what_they_induce_μB": {"Mn": 5.0}, "chief_couplings": [{"pair": "Mn–Mn", "distance_Å": 5.52, "neighbours": 12, "spins": "67% opposed", "J_meV": -0.7}]}, "structure": {"cell": {"a": 7.803}, "sites": [["Mn", "4a", 0, 0, 0], ["Ge", "4b", 0.5, 0.5, 0.5], ["F", "24e", 0.2696, 0, 0]], "relaxed_in": "r²SCAN+U (U = 1.7 eV on Mn)", "starting_structure": "a calculated one, made by putting other elements into a structure from the Materials Project or the Crystallography Open Database and relaxing it with the learned potential PET-OMat"}, "ground_state": {"method": "r²SCAN+U", "program": "dft", "energy_above_hull_meV_per_atom": 17, "magnetic_order": "antiferromagnetic"}, "notes_on_the_results": {"notes": ["They are fitted to E = −Σ J e·e over pairs of unit vectors, so a positive J favours parallel spins. There are 2 couplings, out to 7.8 Å, which take in those of longer bonds. Of the couplings, 1 is too small to tell from none, and taken as none. The fit misses the energies by 0.01 meV per spin, where those energies span 5.6 meV per spin.", "All of one atom's couplings add up to: Mn +2.80 meV. In such a sum each counts as positive where it favours this order. In the model, parallel spins lie 5.6 meV per spin above this order, with the structure held.", "In the model this order is stable against every small turn, so no spiral, canting or other order lies lower.", "In a classical Monte Carlo (UppASD) it orders at 3.6 K, against 11 K in mean field. In two directions or three the order has next to no stiffness against a slow twist, since its couplings are weak there, or cancel. The Monte Carlo's figure then rests on what little holds the order together, and on the shape of the sample that was simulated, so it isn't given as a value. Whether and where the real crystal orders would also depend on quantum fluctuations and on the anisotropy, which is left out.", "The magnons are from linear spin-wave theory without anisotropy. The long waves' speed in the slowest direction couldn't be settled.", "The remaining notes are on the crystal's structure and ground state.", "The crystal lies 17 meV per atom above another structure of this formula, one built by analogy with a form of MnSnF₆, in space group R-3."]}, "run_times": {"this_property": ["r²SCAN+U single point, 8 runs (spin-polarised): from 11 s (16 atoms, 36 k-points) to 29 s (32 atoms, 16 k-points) on 4 vCPUs (AMD EPYC), summing to 2.5 min.", "r²SCAN+U single point, 2 runs (32 atoms, 16 k-points, spin-polarised): 7 to 13 s each on 16 vCPUs (AMD EPYC).", "UppASD, classical Heisenberg Monte Carlo temperature scan with the model's ground state and spin waves (2 spins and 12 couplings per cell, supercells of some thousands of spins): 26 s on 16 vCPUs (AMD EPYC).", "Together these used 22 vCPU-minutes."]}}